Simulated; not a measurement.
{"formula": "LaSi2", "space_group": "I4_1/amd", "property": "relaxed structure and ground state", "method": {"name": "r²SCAN", "program": "VASP 6.6.1", "in_general": "The crystal is relaxed with density functional theory in VASP, a plane-wave PAW code, using r²SCAN, a meta-GGA functional, with spin. DFT starts from a learned potential's guess (PET-MAD or PET-OMat) where that lies near the starting structure, and from the starting structure too where the guess goes far. A few collinear magnetic orders are tried wherever a moment survives, and the relaxation keeps the starting symmetry unless such an order lowers it. All this is at 0 K, for perfectly ordered crystals, without zero-point energy, spin–orbit coupling, a Hubbard U or long-range dispersion forces. VASP gives the energies, forces and stresses, and our own optimiser moves the atoms and the cell, with the stress corrected for the finite cutoff."}, "values": {"volume_Å3_per_atom": 21.86, "density_g_per_cm3": 4.94, "formation_energy_eV_per_atom": -0.703, "cohesive_energy_eV_per_atom": 5.13, "band_gap_eV": 0.0, "magnetic_order": "none"}, "structure": {"origin_choice": 2, "cell": {"a": 4.389, "c": 13.621}, "sites": [["La", "4a", 0, 0.75, 0.125], ["Si", "8e", 0, 0.25, 0.2896]], "relaxed_in": "r²SCAN", "starting_structure": "a calculated one from the Materials Project", "before_relaxation": {"space_group": "I4_1/amd", "origin_choice": 2, "cell": {"a": 4.388, "c": 13.61}, "sites": [["La", "4a", 0, 0.75, 0.125], ["Si", "8e", 0, 0.25, 0.2892]]}}, "notes_on_the_results": {"notes": ["Relaxed LaSi₂: space group I4_1/amd, 6 atoms in the primitive cell, 21.86 Å³ per atom, 4.94 g/cm³", "Neighbours: La has 12 Si (4 at 3.14 and 8 at 3.31 Å). Si has 3 Si (1 at 2.33 and 2 at 2.45 Å) and 6 La (2 at 3.14 and 4 at 3.31 Å).", "Formation energy: −0.703 eV per atom, from double hcp La (space group P6_3/mmc) and Si (space group Fd-3m).", "Magnetism: no moments. No lower state came from starting with parallel spins.", "Band gap (r²SCAN): none, so it is a metal. The density of states at the Fermi level, averaged over about 0.1 eV, is 0.42 per eV per atom."]}, "run_times": {"this_calculation": ["VASP, r²SCAN single point, 4 runs (6 atoms): from 28 s (200 k-points, light settings) to 71 s (200 k-points, spin-polarised, light settings) on 4 vCPUs (Intel Xeon), summing to 3.4 min.", "The learned potential PET-OMat, finite-difference Hessian to precondition DFT's relaxation, 2 runs (6 atoms): 9 s each on 4 vCPUs (AMD EPYC).", "VASP, r²SCAN relaxation (6 atoms, 147 k-points, 6 steps): 3.3 min on 4 vCPUs (Intel Xeon).", "VASP, r²SCAN relaxation (6 atoms, 400 k-points, 4 steps): 2.7 min on 16 vCPUs (Intel Xeon).", "VASP, r²SCAN single point with band energies (6 atoms, 400 k-points, bands at 87 k-points): 2.3 min on 4 vCPUs (Intel Xeon).", "Together these used 80 vCPU-minutes."]}}